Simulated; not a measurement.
{"formula": "YMgRh", "space_group": "P-62m", "property": "plasma frequency and Fermi velocity", "method": {"name": "r²SCAN", "program": "The DFT code and BoltzTraP2 26.3.1", "known_error": "In our tests on 28 metals, its plasma frequencies missed the measured ones by 13% in the median and were mostly too high, most of all in the magnets Fe and FeSn, at 1.7 and 2.6 times the measured."}, "notes": ["BoltzTraP2 interpolated the bands from 108 irreducible k-points. The sums over the Fermi surface are at 300 K, without spin–orbit coupling. The plasma frequency is Drude's, unscreened. All electrons are taken to have one mean free path λ, which isn't calculated. Correlations that make electrons heavier are left out."], "caution": "The crystal's structure or ground state is in some doubt; see the notes after the results.", "structure": {"cell": {"a": 7.279, "c": 4.035}, "sites": [["Y", "3f", 0.4124, 0, 0], ["Mg", "3g", 0.7575, 0, 0.5], ["Rh", "1a", 0, 0, 0], ["Rh", "2d", "1/3", "2/3", 0.5]], "relaxed_in": "r²SCAN", "starting_structure": "a calculated one from the Open Quantum Materials Database"}, "values": {"plasma_frequency_eV": 3.34, "rms_fermi_velocity_1e5_m_per_s": 4.21, "resistivity_times_mean_free_path_1e-16_ohm_m2": 20.3, "lowest_plasma_frequency_eV": 3.34, "highest_plasma_frequency_eV": 3.35, "resistivity_times_mean_free_path_along_best_axis_1e-16_ohm_m2": 20.2, "resistivity_times_mean_free_path_along_worst_axis_1e-16_ohm_m2": 20.4}, "ground_state": {"method": "r²SCAN", "program": "dft", "energy_above_hull_meV_per_atom": 8, "magnetic_order": "none"}, "notes_on_the_results": {"notes": ["The plasma frequency is 3.34 eV in the ab plane and 3.35 along c, with a root mean square of 3.34. On their own k-mesh, these sums have 0.50 states per eV and atom at the Fermi level.", "The resistivity times λ is 20.2 × 10⁻¹⁶ Ω m² in the ab plane and 20.4 along c, with a harmonic mean of 20.3.", "The remaining notes are on the crystal's structure and ground state.", "The crystal lies 8 meV per atom above another structure of this formula, one built by analogy with a form of NdMgRh, in space group Pnma."]}, "run_times": {"this_property": ["r²SCAN single point with band energies, 2 runs (9 atoms, 360 k-points): 21 s (bands at 56 k-points) and 28 s (bands at 108 k-points) on 4 vCPUs (AMD EPYC).", "r²SCAN single point with band energies (9 atoms, 360 k-points, bands at 320 k-points): 17 s on 16 vCPUs (AMD EPYC).", "BoltzTraP2, band interpolation and Boltzmann transport, 2 runs (9 atoms, 5 bands): 4 s (108 irreducible k-points) and 5 s (56 irreducible k-points) on 4 vCPUs (AMD EPYC).", "Together these used 8.4 vCPU-minutes."]}}